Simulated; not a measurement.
{"material": "amorphous SiO₂/largely crystalline HfO₂ with an oxide layer of 75% Ge and 25% Ti", "family": "dipole layers between amorphous silica and largely crystalline hafnia", "design": {"dopant": "Ge", "codopant": "Ti", "share": 25}, "added_cations_1e14_per_cm2": {"Ge": 5.44, "Ti": 1.81}, "method": "Learned potentials made this structure. NEP89 quenched the two films, and PET-MAD relaxed them, and then, with every mass set to 25 u, melted the middle of the stack at 5000 K, held it at 3200 K for 4.5 ps, cooled it to 1400 K in 9 ps and then to 100 K, and relaxed it. r²SCAN at 500 eV (PAW, Γ point, dipole correction) then relaxed it for up to 12 steps, towards 0.12 eV/Å. Atoms tagged 0 stayed where the potentials put them, and those tagged 2 moved as one body. The undoped stacks' and crystalline oxides' values were calculated beforehand in the DFT code, with the same PAW files. A threshold shift is the vacuum step of a blank, which is the same stack with a layer of HfO₂, less this stack's.", "check_against_measurements": "This method missed its check: for six elements, differences between mean shifts were 0.32 V off, where 0.25 was allowed and predicting no change gives 0.44. That supports a large change's direction, and not its size. The other quantities are unchecked. No measured shift was compared for Ge. Measured with Ti alone, in other stacks: about +0.25 V for 1 nm of its oxide (Maeng et al., Applied Physics Letters 96, 082905, 2010).", "limits": "There is no silicon channel, gate metal or fixed charge, and the layer was put at the interface by hand. The potentials have no explicit long-range electrostatics. PET-MAD's energies favour large dipoles more than r²SCAN's do, so it probably exaggerates differences between layers. The slab's free faces can set its gap. The melt's height is fixed by an assumed volume for each oxide, which the added thickness mostly repeats.", "note": "This is one small glass. Its step scatters from glass to glass by 0.6 to 1.2 V, depending on the layer, so only the mean of many is a prediction. A state's shares are as the DFT code divides it among the atoms, and another division would give other shares.", "zero_of_the_shifts": "The blank only adds HfO₂ to HfO₂, which should shift nothing, yet its vacuum step lies 0.26 ± 0.05 V from that of the stack with no layer, for an unknown cause. So the zero of these shifts is unsure by about that much, and those from the blank were mostly more negative than the measured ones. This layer's mean shift is negative from the blank and positive from the stack with no layer, so the calculation doesn't show which way it moves a threshold.", "threshold_shift_of_all_cells_V": {"mean": -0.03, "standard_error": 0.064, "cells": 124, "mean_from_the_stack_with_no_layer": 0.237}, "r2SCAN": {"vacuum_step_hafnia_less_silica_eV": -1.165, "slab_gap_eV": 3.869, "highest_filled_state_shares": {"O": 0.95, "Si": 0.0, "Hf": 0.05, "Ge": 0.0, "Ti": 0.0}, "lowest_empty_state_shares": {"O": 0.29, "Si": 0.0, "Hf": 0.06, "Ge": 0.07, "Ti": 0.58}, "threshold_shift_V": -0.458, "largest_force_left_eV_per_angstrom": 0.421, "dopants": {"Ge": {"effective_coordination_number": 4.12, "oxygen_bond_angstrom": 1.777, "share_of_its_oxygens_on_Si": 0.33, "share_of_its_oxygens_on_Hf": 0.48}, "Ti": {"effective_coordination_number": 4.83, "oxygen_bond_angstrom": 1.905, "share_of_its_oxygens_on_Si": 0.0, "share_of_its_oxygens_on_Hf": 0.91}}, "Si_O_Si_bridges": 43, "oxygens_on_one_Si": 10, "O_O_bonds": 0}, "structure_from_the_learned_potentials": {"cell_angstrom": [10.5, 10.5, 29.0], "elements": "O Si O Si O O O Si Si Si Si O O O O O O O Si O O O O O O O O Si Si O O O Si Si Si Si O O O O O Si O Si Si O O Si O O O Si Si Si O O Si O O O O O O O O O O Si Si O O Si O O O O Hf O Hf O Hf O O O O O O O Hf O O O O Hf O Hf Hf Hf Hf Hf O O O O O O O O Hf Hf O O O O O O O O Hf Hf O O Hf O Hf O O Hf O Hf O Hf O O Hf O Hf O Hf Hf O Hf O O O O O Ge O Ge Ti O Ge O O O Ge Ge Ge O O O O O O O O Ti", "tags": "111000110111011110001100110111010010110011110001111000000001000001000001122112111111121221121221221122221211112111222112122222222112112122121122111111111111111111111111", "positions_angstrom": [[8.712, 3.758, 10.98], [7.342, 5.384, 13.021], [6.553, 2.671, 9.861], [8.991, 2.382, 6.359], [5.299, 9.043, 7.258], [9.316, 6.219, 5.273], [9.026, 2.659, 15.697], [9.502, 1.486, 11.44], [4.609, 7.704, 7.841], [1.938, 4.857, 11.293], [7.096, 3.976, 10.637], [1.74, 10.015, 9.966], [9.418, 9.768, 7.621], [0.449, 2.22, 11.262], [7.087, 5.305, 9.7], [2.745, 6.27, 11.293], [4.31, 5.208, 9.613], [3.86, 3.095, 8.147], [1.38, 1.75, 6.718], [6.755, 5.609, 5.266], [3.994, 0.522, 15.38], [4.389, 7.744, 9.44], [10.026, 8.776, 5.272], [5.055, 3.831, 6.007], [8.153, 9.518, 20.096], [8.661, 1.242, 10.06], [8.08, 2.36, 7.713], [4.168, 6.568, 10.536], [9.525, 5.18, 11.203], [8.508, 6.084, 12.099], [10.437, 7.407, 7.471], [8.773, 1.994, 12.807], [5.292, 5.45, 5.939], [2.692, 6.386, 6.29], [2.584, 0.76, 9.403], [8.342, 5.941, 8.899], [5.135, 7.044, 11.729], [9.717, 5.689, 9.687], [0.071, 2.704, 6.632], [8.96, 0.892, 5.655], [1.933, 4.283, 9.759], [1.958, 2.131, 11.904], [0.463, 5.166, 11.86], [6.924, 9.539, 14.613], [9.948, 10.167, 6.122], [8.339, 5.241, 7.458], [8.464, 3.611, 5.44], [7.481, 1.597, 9.014], [9.88, 10.444, 11.811], [1.965, 1.128, 13.18], [6.434, 4.399, 12.06], [4.161, 2.634, 6.624], [5.199, 0.071, 7.773], [8.218, 5.172, 5.839], [0.951, 0.298, 6.12], [2.693, 2.35, 5.953], [10.4, 7.28, 5.84], [2.547, 5.174, 7.383], [3.906, 0.121, 8.752], [10.234, 8.407, 9.954], [8.208, 7.57, 8.74], [5.4, 6.366, 7.306], [3.919, 6.022, 5.256], [6.625, 0.3, 8.481], [1.715, 1.569, 8.282], [2.946, 1.666, 10.695], [4.995, 1.237, 6.647], [9.597, 8.398, 8.471], [3.162, 4.442, 8.711], [3.12, 7.67, 7.184], [1.366, 6.71, 5.438], [5.396, 7.606, 13.227], [0.559, 4.126, 14.453], [1.838, 9.676, 23.74], [1.839, 6.179, 23.744], [0.062, 2.65, 20.104], [3.924, 4.484, 19.645], [1.836, 2.676, 23.74], [4.136, 8.028, 19.522], [7.416, 0.662, 18.315], [3.998, 1.005, 19.569], [3.623, 3.456, 15.282], [10.204, 0.27, 14.67], [8.117, 6.293, 19.526], [2.817, 2.585, 19.96], [4.243, 4.429, 21.73], [7.743, 4.332, 18.123], [9.492, 4.434, 21.729], [2.988, 7.927, 23.316], [5.447, 9.931, 19.923], [3.272, 8.577, 17.616], [9.496, 7.926, 21.731], [2.895, 6.406, 19.377], [2.985, 0.927, 23.313], [6.764, 0.929, 21.927], [8.192, 7.347, 16.214], [0.402, 9.677, 22.211], [5.653, 6.178, 22.215], [1.35, 5.936, 18.079], [9.481, 7.88, 19.588], [9.489, 0.933, 21.728], [1.518, 4.429, 21.926], [9.529, 9.681, 23.679], [9.527, 2.681, 23.68], [2.861, 9.697, 19.856], [9.531, 6.178, 23.686], [2.626, 0.911, 17.946], [5.323, 4.408, 18.221], [1.47, 9.7, 18.375], [9.204, 4.421, 19.597], [6.768, 4.43, 21.924], [1.274, 8.922, 12.621], [2.55, 4.244, 18.224], [5.312, 6.134, 20.071], [4.239, 0.928, 21.73], [7.09, 6.178, 23.743], [4.28, 9.679, 23.688], [8.248, 8.595, 14.739], [6.596, 2.682, 18.46], [8.234, 0.929, 23.312], [8.381, 8.51, 17.847], [4.28, 6.176, 23.684], [8.239, 7.928, 23.314], [1.523, 7.928, 21.924], [2.985, 4.426, 23.314], [7.086, 2.68, 23.741], [6.77, 7.927, 21.926], [5.649, 2.68, 22.214], [7.089, 9.677, 23.741], [9.178, 0.853, 19.656], [0.09, 0.814, 18.206], [5.651, 9.677, 22.215], [5.942, 7.992, 18.562], [0.186, 9.612, 20.054], [0.4, 2.679, 22.211], [8.12, 2.598, 19.833], [8.237, 4.429, 23.314], [1.514, 0.928, 21.924], [1.319, 2.594, 18.479], [0.402, 6.179, 22.214], [5.404, 2.63, 20.096], [3.873, 9.017, 15.707], [4.245, 7.934, 21.733], [4.276, 2.678, 23.683], [5.953, 9.155, 15.868], [6.465, 6.489, 13.798], [6.612, 6.364, 16.74], [8.893, 1.391, 14.451], [0.118, 6.114, 20.024], [9.469, 4.314, 15.184], [6.54, 5.883, 18.458], [8.101, 4.511, 14.123], [1.994, 4.11, 15.509], [0.51, 7.879, 18.104], [4.912, 1.733, 17.727], [2.466, 3.648, 12.258], [0.57, 9.404, 11.086], [6.929, 9.473, 18.794], [1.169, 10.187, 13.901], [1.641, 2.576, 16.414], [1.928, 9.444, 15.274], [4.118, 7.736, 14.195], [0.055, 4.297, 18.109], [9.462, 5.83, 16.086], [1.916, 5.724, 16.192], [6.149, 9.069, 13.236], [7.356, 0.598, 14.694], [3.578, 1.896, 16.344]]}, "structure_after_r2SCAN": {"cell_angstrom": [10.5, 10.5, 29.0], "elements": "O Si O Si O O O Si Si Si Si O O O O O O O Si O O O O O O O O Si Si O O O Si Si Si Si O O O O O Si O Si Si O O Si O O O Si Si Si O O Si O O O O O O O O O O Si Si O O Si O O O O Hf O Hf O Hf O O O O O O O Hf O O O O Hf O Hf Hf Hf Hf Hf O O O O O O O O Hf Hf O O O O O O O O Hf Hf O O Hf O Hf O O Hf O Hf O Hf O O Hf O Hf O Hf Hf O Hf O O O O O Ge O Ge Ti O Ge O O O Ge Ge Ge O O O O O O O O Ti", "tags": "111000110111011110001100110111010010110011110001111000000001000001000001122112111111121221121221221122221211112111222112122222222112112122121122111111111111111111111111", "positions_angstrom": [[8.861, 3.68, 10.907], [7.54, 5.229, 13.061], [6.615, 2.62, 9.892], [8.991, 2.382, 6.359], [5.299, 9.043, 7.258], [9.316, 6.219, 5.273], [8.886, 2.403, 15.594], [9.535, 1.431, 11.392], [4.609, 7.704, 7.841], [2.037, 4.803, 11.343], [7.228, 3.894, 10.657], [1.734, 10.005, 9.958], [9.418, 9.768, 7.621], [0.488, 2.156, 11.248], [7.146, 5.246, 9.754], [2.904, 6.178, 11.351], [4.364, 5.173, 9.543], [3.86, 3.095, 8.147], [1.38, 1.75, 6.718], [6.755, 5.609, 5.266], [4.124, 0.083, 14.842], [4.397, 7.721, 9.446], [10.026, 8.776, 5.272], [5.055, 3.831, 6.007], [8.276, 8.878, 19.649], [8.725, 1.178, 9.998], [8.08, 2.36, 7.713], [4.264, 6.491, 10.492], [9.642, 5.121, 11.142], [8.613, 5.964, 12.076], [10.437, 7.407, 7.471], [8.748, 1.912, 12.743], [5.292, 5.45, 5.939], [2.692, 6.386, 6.29], [2.581, 0.75, 9.398], [8.342, 5.941, 8.899], [5.403, 6.799, 11.582], [9.751, 5.686, 9.644], [0.071, 2.704, 6.632], [8.96, 0.892, 5.655], [1.986, 4.26, 9.803], [1.981, 2.036, 11.906], [0.557, 5.163, 11.844], [7.021, 9.272, 14.534], [9.948, 10.167, 6.122], [8.339, 5.241, 7.458], [8.464, 3.611, 5.44], [7.513, 1.564, 9.003], [9.891, 10.391, 11.79], [1.975, 0.992, 13.14], [6.667, 4.184, 12.163], [4.161, 2.634, 6.624], [5.199, 0.071, 7.773], [8.218, 5.172, 5.839], [0.951, 0.298, 6.12], [2.693, 2.35, 5.953], [10.4, 7.28, 5.84], [2.547, 5.174, 7.383], [3.906, 0.121, 8.752], [10.248, 8.376, 9.943], [8.208, 7.57, 8.74], [5.4, 6.366, 7.306], [3.919, 6.022, 5.256], [6.625, 0.3, 8.481], [1.715, 1.569, 8.282], [2.981, 1.639, 10.69], [4.995, 1.237, 6.647], [9.597, 8.398, 8.471], [3.162, 4.442, 8.711], [3.12, 7.67, 7.184], [1.366, 6.71, 5.438], [5.543, 7.383, 13.078], [0.556, 3.607, 14.322], [1.976, 9.047, 23.301], [1.977, 5.55, 23.305], [0.224, 2.066, 19.671], [4.026, 3.906, 19.209], [1.974, 2.047, 23.301], [4.231, 7.424, 19.11], [7.583, 0.037, 17.878], [4.16, 0.394, 19.138], [3.832, 2.964, 14.878], [10.222, 0.109, 14.607], [8.238, 5.667, 19.204], [2.985, 1.982, 19.515], [4.381, 3.8, 21.292], [7.874, 3.763, 17.738], [9.631, 3.805, 21.29], [3.127, 7.298, 22.877], [5.591, 9.336, 19.47], [3.422, 8.006, 17.231], [9.634, 7.297, 21.292], [3.006, 5.818, 18.918], [3.123, 0.298, 22.874], [6.902, 0.3, 21.488], [8.259, 6.732, 15.713], [0.541, 9.048, 21.772], [5.792, 5.549, 21.776], [1.395, 5.357, 17.603], [9.605, 7.263, 19.141], [9.628, 0.304, 21.289], [1.656, 3.8, 21.487], [9.667, 9.052, 23.24], [9.665, 2.052, 23.241], [2.984, 9.116, 19.43], [9.669, 5.549, 23.247], [2.815, 0.336, 17.502], [5.451, 3.8, 17.821], [1.601, 9.131, 17.909], [9.35, 3.791, 19.165], [6.906, 3.801, 21.486], [1.286, 8.822, 12.598], [2.61, 3.677, 17.827], [5.416, 5.504, 19.67], [4.377, 0.299, 21.291], [7.228, 5.549, 23.304], [4.418, 9.05, 23.249], [8.357, 8.361, 14.613], [6.758, 2.076, 18.028], [8.373, 0.3, 22.873], [8.47, 7.826, 17.418], [4.418, 5.547, 23.245], [8.377, 7.298, 22.876], [1.661, 7.299, 21.485], [3.124, 3.797, 22.875], [7.225, 2.051, 23.302], [6.908, 7.298, 21.487], [5.788, 2.05, 21.775], [7.227, 9.048, 23.302], [9.312, 0.208, 19.221], [0.228, 0.234, 17.768], [5.789, 9.048, 21.776], [6.063, 7.343, 18.231], [0.295, 9.026, 19.612], [0.538, 2.05, 21.772], [8.281, 1.974, 19.391], [8.375, 3.8, 22.875], [1.652, 0.299, 21.485], [1.48, 1.972, 18.056], [0.54, 5.55, 21.776], [5.581, 1.977, 19.661], [3.964, 8.663, 15.429], [4.383, 7.305, 21.294], [4.415, 2.049, 23.244], [6.018, 8.836, 15.755], [6.61, 6.336, 13.777], [6.723, 5.799, 16.402], [8.884, 1.168, 14.328], [0.25, 5.45, 19.536], [9.688, 3.964, 15.362], [6.671, 5.3, 18.115], [8.413, 4.759, 14.34], [2.189, 3.573, 15.108], [0.697, 7.326, 17.733], [5.1, 1.125, 17.272], [2.489, 3.558, 12.31], [0.59, 9.36, 11.081], [7.056, 8.84, 18.325], [1.219, 10.047, 13.914], [1.869, 2.012, 15.978], [1.926, 9.207, 15.282], [4.187, 7.419, 13.925], [0.135, 3.586, 17.556], [9.847, 5.512, 16.224], [2.148, 5.188, 15.761], [6.246, 8.847, 13.138], [7.369, 0.351, 14.579], [3.784, 1.4, 15.927]]}, "run_times": ["melt and quench of 2 cells with the learned potential PET-MAD, 64 runs (168 atoms): 2,478 to 6,967 s each on 4 vCPUs (AMD EPYC, Intel Xeon).", "r²SCAN relaxation, 127 runs (168 atoms): 91 to 1,007 s each on 16 vCPUs (AMD EPYC, Intel Xeon).", "HSE06 single point, 4 runs (168 atoms): 656 to 1,028 s each on 16 vCPUs (AMD EPYC, Intel Xeon)."]}